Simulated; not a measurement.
{"formula": "SrCaFe(PO4)2", "space_group": "P-1", "property": "lattice thermal conductivity", "of": {"temperature_K": 600}, "method": {"name": "the phonons' Boltzmann equation with three-phonon, four-phonon and isotope scattering but none by spins, and wave-like tunnelling between branches, on forces from r²SCAN+U", "program": "The DFT code, phono3py 4.13 and FourPhonon 1.3, with our own scripts for the force constants", "known_error": "In our test of r²SCAN near 300 K on 7 crystals with such strongly damped phonons, it was typically a factor of 1.4 from the measured value, and mostly too low. None of those was a metal or a magnet, or held hydrogen."}, "notes": ["Sr and Ca are ordered here on sites with like surroundings, over which a real sample may mix them at random. The conductivity is the ordered model's. Scattering by disorder is left out, so the disordered alloy's may be several times lower, above all where it mixes unlike masses.", "The conductivity is a mean over directions, for the perfect lattice as it is at 0 K, whether or not that survives to this temperature.", "The force constants were fitted to the forces in 70 randomly displaced supercells, with Born charges found by perturbation theory with PBEsol+U, on the crystal as relaxed in that, with a U of 3.5 eV on Fe.", "The forces are those of the antiferromagnetic state that was calculated, at 0 K. Heat that the spins carry is left out, and so is their scattering of phonons. That scattering would lower the lattice's part, above all where the spins are disordered. In our test at 300 K, MnF₂, MnO and MnTe, and NiO and Fe₂O₃ with a U, came out at 0.7 to 1.4 times their measured conductivities, but Cr₂O₃ at 3.4 times.", "The strongest bonds set the cubic forces' share, which says little of a loosely held atom.", "The carriers' medians are weighted by the heat that each mode carries, and that of the free path needn't be the product of the other two. These medians follow whichever modes still carry the heat, so more scattering can raise them.", "Branches are counted from the lowest at each wavevector.", "The phonons' mesh has 245 wavevectors, and a listed mode's share of the heat is that of all its equivalent wavevectors together. The modes nearest Γ also stand for the longer waves that the mesh misses, so their shares, and those of the lowest frequencies, depend on the mesh. The four-phonon rates are sampled at random, so the lifetime and share of a mode that is scattered mostly that way can be far off.", "Tunnelling between branches is in the conductivity, and is left out of the shares of the heat and of the medians.", "The heat capacity and the diffusivity too are the vibrations' alone.", "Wavevectors q are in the reciprocal axes of the conventional cell.", "The remaining notes are on the crystal's structure and ground state.", "In our tests on oxides, the gap in r²SCAN with a U missed measured ones by 0.5 eV on average, and was about as often too wide as too narrow.", "r²SCAN+U can choose the wrong magnetic order, or give one to a crystal that really has none."], "caution": "Some of these results are doubtful; see the notes after them.", "structure": {"cell": {"a": 5.628, "b": 6.863, "c": 9.485, "alpha": 109.29, "beta": 101.3, "gamma": 98.47}, "sites": [["Sr", "2i", 0.2336, 0.1928, 0.438], ["Ca", "2i", 0.4858, 0.5826, 0.8378], ["Fe", "2i", 0.1296, 0.8405, 0.0582], ["P", "2i", 0.1164, 0.5843, 0.2813], ["P", "2i", 0.3398, 0.0362, 0.797], ["O", "2i", 0.079, 0.4166, 0.1155], ["O", "2i", 0.1104, 0.4573, 0.658], ["O", "2i", 0.128, 0.963, 0.865], ["O", "2i", 0.1589, 0.8035, 0.2702], ["O", "2i", 0.2384, 0.001, 0.628], ["O", "2i", 0.353, 0.5547, 0.3785], ["O", "2i", 0.4534, 0.0906, 0.1864], ["O", "2i", 0.4706, 0.271, 0.8999]], "relaxed_in": "r²SCAN+U (U = 2.5 eV on Fe)", "starting_structure": "a calculated one from the Materials Project"}, "values": {"conductivity_W_per_m_K": 1.4, "conductivity_by_axis_W_per_m_K": {"a": 1.3, "b": 1.4, "c": 1.3}, "principal_conductivities_W_per_m_K": [1.2, 1.3, 1.5], "isotopically_pure_conductivity_W_per_m_K": 1.4, "conductivity_in_100_nm_grains_W_per_m_K": 1.3, "conductivity_by_axis_within_one_100_nm_grain_W_per_m_K": {"a": 1.2, "b": 1.3, "c": 1.2}, "frequency_below_which_heat_is_carried_in_100_nm_grains_cm-1": {"50%": 54, "90%": 231}, "percent_of_heat_by_the_lowest_three_branches_in_100_nm_grains": 67, "lattice_thermal_diffusivity_mm2_per_s": 0.47, "isochoric_heat_capacity_MJ_per_m3_K": 2.88, "heat_carriers": {"median_free_path_nm": 7.7, "median_speed_km_per_s": 2.8, "median_lifetime_ps": 2.6, "percent_of_heat_capacity_that_carries_half_the_heat": 0.51}, "frequency_below_which_heat_is_carried_cm-1": {"50%": 53, "90%": 201}, "percent_of_heat_by_frequency_cm-1": {"0 to 50": 42, "50 to 100": 36, "100 to 150": 7, "150 to 200": 5, "200 to 250": 2, "250 to 300": 1, "300 to 350": 1, "350 to 400": 0, "400 to 450": 0, "450 to 500": 0, "over 500": 5}, "percent_of_heat_by_branch": {"1": 24, "2": 29, "3": 18, "4": 4, "5": 2, "6": 3, "7 to 78": 21}, "modes_that_carry_the_most_heat": [{"branch": 2, "at": "q = (1/7, 0, 0)", "equivalent_wavevectors": 2, "frequency_cm-1": 26, "speed_km_per_s": 3.1, "lifetime_ps": 17, "percent_of_heat": 4.4}, {"branch": 3, "at": "q = (0, 1/7, 0)", "equivalent_wavevectors": 2, "frequency_cm-1": 46, "speed_km_per_s": 5.7, "lifetime_ps": 4.3, "percent_of_heat": 3.0}, {"branch": 3, "at": "q = (0, 0, 1/5)", "equivalent_wavevectors": 2, "frequency_cm-1": 47, "speed_km_per_s": 5.9, "lifetime_ps": 3.7, "percent_of_heat": 2.9}, {"branch": 3, "at": "q = (1/7, 0, 0)", "equivalent_wavevectors": 2, "frequency_cm-1": 54, "speed_km_per_s": 5.8, "lifetime_ps": 3.0, "percent_of_heat": 2.7}, {"branch": 1, "at": "q = (0, 1/7, −1/5)", "equivalent_wavevectors": 2, "frequency_cm-1": 22, "speed_km_per_s": 2.5, "lifetime_ps": 17, "percent_of_heat": 2.4}, {"branch": 2, "at": "q = (0, 0, 1/5)", "equivalent_wavevectors": 2, "frequency_cm-1": 26, "speed_km_per_s": 3.4, "lifetime_ps": 9.2, "percent_of_heat": 2.3}, {"branch": 1, "at": "q = (0, 1/7, 0)", "equivalent_wavevectors": 2, "frequency_cm-1": 22, "speed_km_per_s": 3.0, "lifetime_ps": 11, "percent_of_heat": 2.3}, {"branch": 2, "at": "q = (1/7, 0, −1/5)", "equivalent_wavevectors": 2, "frequency_cm-1": 33, "speed_km_per_s": 3.4, "lifetime_ps": 7.5, "percent_of_heat": 2.1}], "heat_capacity_weighted_anharmonic_linewidth_percent_of_frequency": 6.1, "cubic_forces_at_classical_thermal_displacements_percent_of_harmonic": 20, "four_phonon_percent_of_heat_carrying_phonons_scattering": 17, "tunnelling_percent_of_conductivity": 43}, "ground_state": {"method": "r²SCAN+U", "program": "dft", "energy_above_hull_meV_per_atom": 15, "magnetic_order": "antiferromagnetic"}, "notes_on_the_results": {"notes": ["Those differ slightly, which adds to the error of any difference between the runs, and can by itself fail a check.", "The direction of the lowest principal value lies 34° from a.", "The conductivity would be 15% higher without four-phonon scattering, and unchanged in the relaxation-time approximation.", "Our own correction for the longest sound waves, which phono3py's mesh samples poorly, gives 10% of the conductivity.", "The grains' walls are taken to scatter every phonon. The conductivity in grains includes 0.58 W/(m K) of tunnelling, which was calculated again with the walls' scattering added to the modes' widths. The values by axis within one grain include tunnelling.", "Tunnelling isn't calculated again for the mean values without four-phonon scattering and with one isotope of each element, but is held at 0.58 W/(m K).", "By the fitted force constants, the lowest optical mode at Γ is 67 cm⁻¹, moving the atoms mostly along a, with 52% of its kinetic energy on Sr and 27% on O; and the lowest mode of the waves that double the cell, at q = (0, 1/2, 1/2), is 44 cm⁻¹, moving the atoms mostly along a, with 42% of its kinetic energy on Sr, 27% on O, 12% on P and 10% on Ca. A mode can be low because its atoms are heavy, so these shares needn't show which atom is held most loosely.", "At 600 K its phonons are strongly damped. Heat then also shifts their frequencies, which is left out, and can change the value by a third or more.", "A separate calculation of its harmonic spectrum, by frozen waves, found no imaginary mode at its own wavevectors.", "The remaining notes are on the crystal's structure and ground state.", "The lowest calculated mixture of competing phases rests on the fitted energy of Fe, with which that metal's compounds are usually off by 0.1 eV for each of its atoms, and seldom by over 0.3. Alloys and other metal-rich compounds of Fe are left out in r²SCAN+U, and one of them might lower the mixture."]}, "run_times": {"this_property": ["Drawing of randomly displaced supercells: 13 s on 4 vCPUs (AMD EPYC).", "r²SCAN+U single point, 73 runs (spin-polarised): from 36 s (208 atoms, 1 k-point) to 10 min (260 atoms, 2 k-points) on 16 vCPUs, summing to 3.1 h.", "r²SCAN+U single point, with its SCF unconverged (260 atoms, 2 k-points, spin-polarised): 2.3 h on 16 vCPUs (Intel Xeon).", "r²SCAN+U single point (260 atoms, 2 k-points, spin-polarised): 3.6 h on 32 vCPUs (Intel Xeon).", "PBEsol+U single point, 3 runs (52 atoms, spin-polarised): from 9 s (18 k-points) to 58 s (64 k-points) on 16 vCPUs, summing to 95 s.", "PBEsol+U search for the lowest filling of the orbitals (52 atoms, 8 k-points, spin-polarised, light settings): 71 s on 16 vCPUs (Intel Xeon).", "PBEsol+U relaxation (52 atoms, 18 k-points, spin-polarised, 5 steps): 45 s on 16 vCPUs (Intel Xeon).", "PBEsol+U single point with band energies, 2 runs (52 atoms, 64 k-points, spin-polarised): 36 s (bands at 8 k-points) and 1.7 min (bands at 68 k-points) on 16 vCPUs.", "PBEsol+U DFPT permittivity and Born charges with their ground state (52 atoms, 18 k-points, further k-points of its own for the field's response, spin-polarised): 4.8 min on 16 vCPUs (AMD EPYC).", "phono3py and FourPhonon, phonon Boltzmann transport with three-phonon scattering and randomly sampled four-phonon processes, after a fit of force constants to given forces (26 atoms, 245 three-phonon q-points): 26 min on 16 vCPUs (AMD EPYC).", "Together these used 212 vCPU-hours."]}}